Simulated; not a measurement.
{"formula": "Ti2ON2", "space_group": "P1", "property": "electric field gradients and quadrupole couplings", "method": {"name": "r²SCAN", "program": "dft", "known_error": "In our tests on 74 crystals, 83 quadrupole couplings of various elements lay typically 10% from the measured ones, and within 25% four times in five, though small ones can be far off."}, "notes": ["The gradients are for atoms at rest. Vzz is the tensor's principal value of largest size. A coupling is the size of eQVzz/h, for the isotope's tabulated quadrupole moment Q (Stone, IAEA, INDC(NDS)-0833, 2021). A site's number counts its element's sites in the structure's order.", "The remaining notes are on the crystal's structure and ground state.", "The gap in r²SCAN is typically 20 to 30% too narrow, by our tests."], "caution": "Some of these results are doubtful; see the notes after them.", "structure": {"cell": {"a": 8.163, "b": 8.16, "c": 8.164, "alpha": 109.48, "beta": 109.38, "gamma": 109.48}, "sites": [["Ti", "1a", 0, 0, 0], ["Ti", "1a", 0.0029, 0.5014, 0.4905], ["Ti", "1a", 0.0458, 0.8, 0.3292], ["Ti", "1a", 0.2162, 0.749, 0.0473], ["Ti", "1a", 0.2501, 0.5346, 0.2807], ["Ti", "1a", 0.2568, 0.0363, 0.7674], ["Ti", "1a", 0.289, 0.3364, 0.5286], ["Ti", "1a", 0.4625, 0.2825, 0.2281], ["Ti", "1a", 0.5016, 0.5753, 0.0639], ["Ti", "1a", 0.5055, 0.0802, 0.5754], ["Ti", "1a", 0.5449, 0.7891, 0.8224], ["Ti", "1a", 0.7057, 0.2402, 0.0259], ["Ti", "1a", 0.7513, 0.5372, 0.7935], ["Ti", "1a", 0.7653, 0.0527, 0.2964], ["Ti", "1a", 0.7907, 0.8293, 0.5219], ["Ti", "1a", 0.9626, 0.2914, 0.7444], ["O", "1a", 0.0227, 0.0837, 0.7922], ["O", "1a", 0.2661, -0.0004, 0.0188], ["O", "1a", 0.4721, 0.8138, 0.0403], ["O", "1a", 0.5289, 0.3085, 0.5094], ["O", "1a", 0.5287, 0.5813, 0.3365], ["O", "1a", 0.7401, 0.7625, 0.7272], ["O", "1a", 0.9803, 0.4957, 0.2324], ["O", "1a", 0.9812, 0.5431, 0.7361], ["N", "1a", 0.0183, 0.7648, 0.5567], ["N", "1a", 0.028, 0.2658, 0.518], ["N", "1a", 0.2068, 0.2648, 0.2406], ["N", "1a", 0.213, 0.4903, 0.0058], ["N", "1a", 0.2429, 0.0795, 0.5471], ["N", "1a", 0.2921, 0.5911, 0.5544], ["N", "1a", 0.3017, 0.8137, 0.3179], ["N", "1a", 0.4776, 0.9911, 0.7707], ["N", "1a", 0.483, 0.3134, 0.0091], ["N", "1a", 0.5215, 0.5344, 0.8228], ["N", "1a", 0.7058, 0.0287, 0.5096], ["N", "1a", 0.7123, 0.2758, 0.2925], ["N", "1a", 0.7642, 0.3199, 0.8344], ["N", "1a", 0.7863, 0.7991, 0.2686], ["N", "1a", 0.7993, 0.045, 0.052], ["N", "1a", 0.9778, 0.7759, 0.0514]], "relaxed_in": "r²SCAN", "starting_structure": "a calculated one from the Materials Project"}, "values": {"sites": {"Ti1": {"Vzz_1e21_V_per_m2": 3.48, "asymmetry": 0.45, "isotope": "49Ti", "quadrupole_coupling_size_MHz": 20.8, "highest_NQR_line_MHz": 4.36}, "Ti2": {"Vzz_1e21_V_per_m2": -4.39, "asymmetry": 0.49, "isotope": "49Ti", "quadrupole_coupling_size_MHz": 26.2, "highest_NQR_line_MHz": 5.48}, "Ti3": {"Vzz_1e21_V_per_m2": 5.65, "asymmetry": 0.58, "isotope": "49Ti", "quadrupole_coupling_size_MHz": 33.8, "highest_NQR_line_MHz": 6.98}, "Ti4": {"Vzz_1e21_V_per_m2": 4.85, "asymmetry": 0.91, "isotope": "49Ti", "quadrupole_coupling_size_MHz": 29.0, "highest_NQR_line_MHz": 5.66}, "Ti5": {"Vzz_1e21_V_per_m2": 5.78, "asymmetry": 0.25, "isotope": "49Ti", "quadrupole_coupling_size_MHz": 34.5, "highest_NQR_line_MHz": 7.35}, "Ti6": {"Vzz_1e21_V_per_m2": 4.11, "asymmetry": 0.66, "isotope": "49Ti", "quadrupole_coupling_size_MHz": 24.6, "highest_NQR_line_MHz": 5.02}, "Ti7": {"Vzz_1e21_V_per_m2": -3.69, "asymmetry": 0.28, "isotope": "49Ti", "quadrupole_coupling_size_MHz": 22.1, "highest_NQR_line_MHz": 4.69}, "Ti8": {"Vzz_1e21_V_per_m2": -6.02, "asymmetry": 0.99, "isotope": "49Ti", "quadrupole_coupling_size_MHz": 35.9, "highest_NQR_line_MHz": 6.88}, "Ti9": {"Vzz_1e21_V_per_m2": -2.62, "asymmetry": 0.55, "isotope": "49Ti", "quadrupole_coupling_size_MHz": 15.6, "highest_NQR_line_MHz": 3.25}, "Ti10": {"Vzz_1e21_V_per_m2": 4.09, "asymmetry": 0.96, "isotope": "49Ti", "quadrupole_coupling_size_MHz": 24.4, "highest_NQR_line_MHz": 4.71}, "Ti11": {"Vzz_1e21_V_per_m2": 6.15, "asymmetry": 0.77, "isotope": "49Ti", "quadrupole_coupling_size_MHz": 36.8, "highest_NQR_line_MHz": 7.38}, "Ti12": {"Vzz_1e21_V_per_m2": -4.42, "asymmetry": 0.08, "isotope": "49Ti", "quadrupole_coupling_size_MHz": 26.4, "highest_NQR_line_MHz": 5.65}, "Ti13": {"Vzz_1e21_V_per_m2": 4.77, "asymmetry": 0.03, "isotope": "49Ti", "quadrupole_coupling_size_MHz": 28.5, "highest_NQR_line_MHz": 6.1}, "Ti14": {"Vzz_1e21_V_per_m2": 4.38, "asymmetry": 0.33, "isotope": "49Ti", "quadrupole_coupling_size_MHz": 26.2, "highest_NQR_line_MHz": 5.55}, "Ti15": {"Vzz_1e21_V_per_m2": -3.85, "asymmetry": 0.97, "isotope": "49Ti", "quadrupole_coupling_size_MHz": 23.0, "highest_NQR_line_MHz": 4.43}, "Ti16": {"Vzz_1e21_V_per_m2": -5.0, "asymmetry": 0.36, "isotope": "49Ti", "quadrupole_coupling_size_MHz": 29.9, "highest_NQR_line_MHz": 6.32}, "O1": {"Vzz_1e21_V_per_m2": 2.03, "asymmetry": 0.73, "isotope": "17O", "quadrupole_coupling_size_MHz": 1.26, "highest_NQR_line_MHz": 0.347}, "O2": {"Vzz_1e21_V_per_m2": -2.26, "asymmetry": 0.66, "isotope": "17O", "quadrupole_coupling_size_MHz": 1.4, "highest_NQR_line_MHz": 0.392}, "O3": {"Vzz_1e21_V_per_m2": 2.09, "asymmetry": 0.91, "isotope": "17O", "quadrupole_coupling_size_MHz": 1.29, "highest_NQR_line_MHz": 0.347}, "O4": {"Vzz_1e21_V_per_m2": 2.14, "asymmetry": 0.78, "isotope": "17O", "quadrupole_coupling_size_MHz": 1.33, "highest_NQR_line_MHz": 0.364}, "O5": {"Vzz_1e21_V_per_m2": -1.97, "asymmetry": 0.82, "isotope": "17O", "quadrupole_coupling_size_MHz": 1.22, "highest_NQR_line_MHz": 0.332}, "O6": {"Vzz_1e21_V_per_m2": 2.03, "asymmetry": 0.89, "isotope": "17O", "quadrupole_coupling_size_MHz": 1.26, "highest_NQR_line_MHz": 0.338}, "O7": {"Vzz_1e21_V_per_m2": 1.95, "asymmetry": 0.8, "isotope": "17O", "quadrupole_coupling_size_MHz": 1.21, "highest_NQR_line_MHz": 0.331}, "O8": {"Vzz_1e21_V_per_m2": 1.73, "asymmetry": 0.92, "isotope": "17O", "quadrupole_coupling_size_MHz": 1.07, "highest_NQR_line_MHz": 0.287}, "N1": {"Vzz_1e21_V_per_m2": 1.11, "asymmetry": 0.66, "Vzz_axis": "at 52° to its shortest bond (to Ti)", "isotope": "14N", "quadrupole_coupling_size_MHz": 0.551, "highest_NQR_line_MHz": 0.503}, "N2": {"Vzz_1e21_V_per_m2": 1.21, "asymmetry": 0.99, "isotope": "14N", "quadrupole_coupling_size_MHz": 0.6, "highest_NQR_line_MHz": 0.598}, "N3": {"Vzz_1e21_V_per_m2": 0.98, "asymmetry": 0.83, "Vzz_axis": "at 64° to its shortest bond (to Ti)", "isotope": "14N", "quadrupole_coupling_size_MHz": 0.487, "highest_NQR_line_MHz": 0.466}, "N4": {"Vzz_1e21_V_per_m2": 1.18, "asymmetry": 0.49, "Vzz_axis": "at 62° to its shortest bond (to Ti)", "isotope": "14N", "quadrupole_coupling_size_MHz": 0.581, "highest_NQR_line_MHz": 0.507}, "N5": {"Vzz_1e21_V_per_m2": -1.07, "asymmetry": 0.93, "Vzz_axis": "towards a neighbouring Ti", "isotope": "14N", "quadrupole_coupling_size_MHz": 0.53, "highest_NQR_line_MHz": 0.52}, "N6": {"Vzz_1e21_V_per_m2": 1.36, "asymmetry": 0.48, "Vzz_axis": "at 74° to its shortest bond (to Ti)", "isotope": "14N", "quadrupole_coupling_size_MHz": 0.67, "highest_NQR_line_MHz": 0.584}, "N7": {"Vzz_1e21_V_per_m2": -0.9, "asymmetry": 0.68, "Vzz_axis": "at 34° to its shortest bond (to Ti)", "isotope": "14N", "quadrupole_coupling_size_MHz": 0.443, "highest_NQR_line_MHz": 0.407}, "N8": {"Vzz_1e21_V_per_m2": 1.26, "asymmetry": 0.63, "Vzz_axis": "at 78° to its shortest bond (to Ti)", "isotope": "14N", "quadrupole_coupling_size_MHz": 0.623, "highest_NQR_line_MHz": 0.565}, "N9": {"Vzz_1e21_V_per_m2": 1.54, "asymmetry": 0.63, "Vzz_axis": "at 83° to its shortest bond (to Ti)", "isotope": "14N", "quadrupole_coupling_size_MHz": 0.761, "highest_NQR_line_MHz": 0.691}, "N10": {"Vzz_1e21_V_per_m2": 1.31, "asymmetry": 0.72, "Vzz_axis": "at 56° to its shortest bond (to Ti)", "isotope": "14N", "quadrupole_coupling_size_MHz": 0.649, "highest_NQR_line_MHz": 0.603}, "N11": {"Vzz_1e21_V_per_m2": 0.86, "asymmetry": 0.67, "Vzz_axis": "at 37° to its shortest bond (to Ti)", "isotope": "14N", "quadrupole_coupling_size_MHz": 0.425, "highest_NQR_line_MHz": 0.39}, "N12": {"Vzz_1e21_V_per_m2": 1.14, "asymmetry": 0.86, "Vzz_axis": "at 65° to its shortest bond (to Ti)", "isotope": "14N", "quadrupole_coupling_size_MHz": 0.566, "highest_NQR_line_MHz": 0.545}, "N13": {"Vzz_1e21_V_per_m2": 1.13, "asymmetry": 0.8, "Vzz_axis": "at 80° to its shortest bond (to Ti)", "isotope": "14N", "quadrupole_coupling_size_MHz": 0.561, "highest_NQR_line_MHz": 0.533}, "N14": {"Vzz_1e21_V_per_m2": 1.14, "asymmetry": 0.56, "Vzz_axis": "at 80° to its shortest bond (to Ti)", "isotope": "14N", "quadrupole_coupling_size_MHz": 0.563, "highest_NQR_line_MHz": 0.5}, "N15": {"Vzz_1e21_V_per_m2": 1.28, "asymmetry": 0.5, "Vzz_axis": "at 70° to its shortest bond (to Ti)", "isotope": "14N", "quadrupole_coupling_size_MHz": 0.631, "highest_NQR_line_MHz": 0.552}, "N16": {"Vzz_1e21_V_per_m2": -0.81, "asymmetry": 0.94, "Vzz_axis": "at 81° to its shortest bond (to Ti)", "isotope": "14N", "quadrupole_coupling_size_MHz": 0.402, "highest_NQR_line_MHz": 0.395}}}, "ground_state": {"method": "r²SCAN", "program": "dft", "energy_above_hull_meV_per_atom": 66, "magnetic_order": "none"}, "notes_on_the_results": {"notes": ["By Löwdin's projections, N10's p orbital along the axis of Vzz holds 1.39 electrons, and the two across it 1.42 each on average; N6's p orbital along the axis of Vzz holds 1.38 electrons, and the two across it 1.41 each on average; N9's p orbital along the axis of Vzz holds 1.39 electrons, and the two across it 1.42 each on average. These counts move charge from anions to cations, so they compare only between sites with like neighbours, and to about 0.03 electron. In our tests an imbalance of under 0.2 electron followed the gradient poorly.", "Where the asymmetry is near 1, Vzz's sign and axis say little.", "The remaining notes are on the crystal's structure and ground state.", "Another structure of this formula, one from the Materials Project in space group P1 too but with its atoms arranged differently, lies 7 meV per atom below the crystal."]}, "run_times": {"this_property": ["r²SCAN single point with electric field gradients (40 atoms, 96 k-points): 70 s on 16 vCPUs (Intel Xeon).", "r²SCAN single point (40 atoms, 96 k-points): 2.2 min on 16 vCPUs (Intel Xeon).", "Together these used 54 vCPU-minutes."]}}